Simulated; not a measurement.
{"material": "amorphous SiO₂/largely crystalline HfO₂ with an oxide layer of 75% Gd and 25% Ca", "family": "dipole layers between amorphous silica and largely crystalline hafnia", "design": {"dopant": "Gd", "codopant": "Ca", "share": 25}, "added_cations_1e14_per_cm2": {"Ca": 1.81, "Gd": 5.44}, "method": "Learned potentials made this structure. NEP89 quenched the two films, and PET-MAD relaxed them, and then, with every mass set to 25 u, melted the middle of the stack at 5000 K, held it at 3200 K for 4.5 ps, cooled it to 1400 K in 9 ps and then to 100 K, and relaxed it. r²SCAN in VASP at 420 eV (PAW, Γ point, dipole correction) then relaxed it for up to 12 steps, towards 0.12 eV/Å. Atoms tagged 0 stayed where the potentials put them, and those tagged 2 moved as one body. A threshold shift is the vacuum step of a blank, which is the same stack with a layer of HfO₂, less this stack's. The learned potential is poor for open 4f shells, so it melted Y in place of Gd, and only the DFT relaxation tells the two apart. There Gd is trivalent, with its 4f electrons held in the core, so their levels are left out of the gap. Our DFT code has no PAW file of Eu, Gd or Yb with 4f in the core, so VASP calculated these cells. The undoped ones are our DFT code's.", "check_against_measurements": "This method missed its check: for six elements, differences between mean shifts were 0.32 V off, where 0.25 was allowed and predicting no change gives 0.44. That supports a large change's direction, and not its size. The other quantities are unchecked. No measured shift was compared for Ca. Measured with Gd alone, in other stacks: about −0.35 V from a cap of unknown dose, though +0.11 V without the gate's silicon overlayer (Caraveo-Frescas et al., Applied Physics Letters, 2012).", "limits": "There is no silicon channel, gate metal or fixed charge, and the layer was put at the interface by hand. The potentials have no explicit long-range electrostatics. PET-MAD's energies favour large dipoles more than r²SCAN's do, so it probably exaggerates differences between layers. The slab's free faces can set its gap. The melt's height is fixed by an assumed volume for each oxide, which the added thickness mostly repeats.", "note": "This is one small glass. Its step scatters from glass to glass by 0.6 to 1.2 V, depending on the layer, so only the mean of many is a prediction. A state's shares are of its weight inside VASP's PAW spheres, and another division would give other shares.", "zero_of_the_shifts": "The blank only adds HfO₂ to HfO₂, which should shift nothing, yet its vacuum step lies 0.26 ± 0.05 V from that of the stack with no layer, for an unknown cause. So the zero of these shifts is unsure by about that much, and those from the blank were mostly more negative than the measured ones.", "threshold_shift_of_all_cells_V": {"mean": -0.67, "standard_error": 0.079, "cells": 127, "mean_from_the_stack_with_no_layer": -0.409}, "r2SCAN": {"vacuum_step_hafnia_less_silica_eV": 0.321, "slab_gap_eV": 3.32, "highest_filled_state_shares": {"Si": 0.0, "O": 0.93, "Hf": 0.07, "Gd": 0.0, "Ca": 0.0}, "lowest_empty_state_shares": {"Si": 0.07, "O": 0.26, "Hf": 0.13, "Gd": 0.53, "Ca": 0.01}, "threshold_shift_V": -1.847, "largest_force_left_eV_per_angstrom": 0.2, "dopants": {"Ca": {"effective_coordination_number": 5.56, "oxygen_bond_angstrom": 2.407, "share_of_its_oxygens_on_Si": 0.31, "share_of_its_oxygens_on_Hf": 0.62}, "Gd": {"effective_coordination_number": 4.46, "oxygen_bond_angstrom": 2.231, "share_of_its_oxygens_on_Si": 0.43, "share_of_its_oxygens_on_Hf": 0.61}}, "Si_O_Si_bridges": 43, "oxygens_on_one_Si": 10, "O_O_bonds": 0}, "structure_from_the_learned_potentials": {"cell_angstrom": [10.5, 10.5, 29.0], "elements": "Si Si O O Si O Si O Si Si O O O O O O Si O O Si O O Si O O O O O Si O O O O Si O O Si Si O O Si O Si Si O O Si Si O O O O O O Si O O O O O O O Si O O Si O Si Si O O Si O O O Hf Hf O Hf Hf O Hf Hf O O O O O O Hf O O O O O O O O O Hf Hf O O O Hf Hf O O O Hf O O O O Hf O Hf O O Hf Hf O Hf Hf Hf Hf O O O O O Hf O Hf O O O O O Hf O O O Hf O O O O Gd O Gd O Gd O O Gd Ca Ca Gd O O O Gd", "tags": "1010111100011110001000011011000000011001111000111010100111000110000100011122122211121221221112212221211211121222212111221211212111222211212111221111111111111111111", "positions_angstrom": [[10.094, 4.92, 10.599], [3.743, 7.962, 6.095], [9.383, 5.973, 13.45], [6.683, 7.696, 7.99], [8.287, 4.988, 12.825], [1.271, 7.922, 9.402], [7.915, 9.539, 10.963], [2.728, 5.648, 9.199], [7.82, 4.75, 7.148], [2.595, 2.684, 7.425], [5.491, 1.182, 6.262], [2.618, 8.602, 14.236], [3.915, 4.905, 12.609], [6.786, 9.714, 9.793], [6.341, 0.865, 13.708], [7.615, 5.301, 8.667], [2.109, 6.927, 8.405], [10.08, 1.79, 8.261], [6.095, 6.746, 10.395], [6.416, 6.373, 8.875], [4.412, 10.348, 8.224], [3.906, 3.559, 7.744], [4.159, 0.345, 6.687], [7.281, 8.387, 12.058], [8.31, 0.311, 11.809], [9.396, 4.462, 6.985], [9.502, 1.915, 15.412], [5.031, 0.529, 11.033], [6.806, 7.455, 6.378], [1.114, 6.364, 7.273], [6.284, 1.548, 8.758], [2.072, 2.208, 8.861], [2.573, 7.153, 5.243], [4.028, 4.717, 8.865], [5.128, 5.672, 8.212], [0.063, 4.056, 9.322], [10.127, 7.893, 9.47], [6.64, 1.864, 7.193], [7.368, 5.939, 6.123], [0.762, 4.553, 11.723], [1.04, 2.939, 11.994], [6.002, 9.414, 20.29], [3.041, 10.088, 14.655], [9.496, 8.738, 6.45], [3.752, 9.564, 5.795], [1.523, 3.654, 6.751], [5.095, 1.004, 12.658], [0.53, 2.498, 9.306], [4.44, 3.956, 10.224], [0.493, 5.216, 5.055], [8.715, 4.454, 11.338], [6.892, 3.44, 6.915], [0.366, 2.367, 13.325], [9.544, 8.254, 8.012], [1.056, 6.641, 5.681], [9.876, 6.43, 10.125], [9.327, 8.889, 10.454], [0.332, 2.027, 10.835], [3.296, 7.754, 7.66], [2.926, 1.389, 6.534], [8.011, 1.134, 6.795], [3.757, 0.432, 13.424], [3.965, 3.596, 11.72], [10.473, 7.84, 5.498], [5.292, 7.533, 5.763], [9.605, 1.288, 6.767], [10.063, 10.273, 6.385], [5.55, 0.266, 9.464], [0.107, 3.94, 6.047], [7.954, 8.522, 5.908], [10.096, 2.412, 5.659], [6.142, 7.154, 11.947], [9.828, 4.046, 17.761], [7.593, 7.402, 19.137], [1.907, 4.061, 22.128], [8.627, 0.56, 23.51], [5.927, 4.117, 19.134], [4.625, 7.566, 21.934], [3.38, 0.562, 23.519], [6.041, 2.312, 22.409], [8.696, 9.855, 19.87], [0.267, 9.399, 16.642], [0.945, 2.321, 15.344], [9.878, 4.064, 21.923], [0.95, 2.425, 20.155], [9.877, 0.563, 21.927], [4.676, 2.316, 23.886], [3.356, 7.991, 19.364], [4.626, 0.566, 21.932], [0.794, 5.812, 22.409], [10.148, 0.43, 17.692], [6.728, 3.415, 17.345], [2.173, 5.758, 17.656], [9.875, 7.564, 21.924], [1.906, 7.564, 22.129], [5.275, 8.758, 17.844], [9.924, 2.315, 23.884], [7.484, 9.313, 23.933], [7.484, 5.808, 23.938], [7.03, 0.551, 19.692], [6.041, 9.312, 22.411], [5.688, 5.728, 20.37], [7.942, 4.677, 19.502], [2.234, 2.313, 23.945], [1.604, 7.154, 18.782], [10.486, 0.514, 19.727], [4.095, 10.064, 15.933], [2.235, 9.313, 23.944], [0.584, 9.089, 20.277], [3.379, 7.562, 23.521], [7.156, 0.562, 22.118], [4.626, 4.07, 21.934], [1.906, 0.562, 22.131], [1.979, 0.309, 18.973], [0.793, 2.312, 22.413], [4.286, 1.038, 18.303], [9.283, 7.949, 19.917], [1.756, 4.104, 15.061], [9.925, 9.309, 23.884], [8.63, 7.559, 23.51], [9.738, 4.035, 19.724], [7.483, 2.31, 23.932], [3.495, 9.647, 18.101], [5.542, 7.518, 19.513], [0.792, 9.312, 22.412], [3.128, 4.39, 16.522], [7.156, 4.062, 22.119], [5.618, 6.062, 17.853], [8.919, 1.987, 19.588], [1.94, 2.628, 17.187], [7.153, 7.56, 22.126], [3.379, 4.062, 23.52], [9.925, 5.81, 23.881], [8.629, 4.06, 23.508], [0.308, 5.989, 20.037], [2.04, 8.588, 17.169], [4.676, 5.813, 23.895], [7.255, 7.03, 15.579], [2.233, 5.813, 23.94], [2.708, 2.216, 18.933], [3.962, 3.756, 18.515], [7.083, 0.674, 17.734], [4.678, 9.315, 23.89], [6.039, 5.81, 22.417], [5.072, 2.653, 12.463], [6.142, 2.334, 20.192], [4.004, 5.872, 15.264], [2.616, 2.721, 11.821], [5.28, 7.412, 16.198], [1.694, 0.387, 15.262], [8.622, 2.259, 17.369], [9.732, 9.08, 15.065], [8.513, 1.659, 13.429], [4.426, 3.082, 15.635], [10.201, 7.877, 18.017], [5.408, 1.412, 16.484], [8.025, 5.82, 17.459], [5.555, 4.303, 14.185], [8.451, 7.785, 14.047], [6.891, 5.92, 12.753], [7.789, 3.708, 13.664], [4.806, 7.521, 12.705], [2.964, 6.603, 13.518]]}, "structure_after_r2SCAN": {"cell_angstrom": [10.5, 10.5, 29.0], "elements": "Si Si O O Si O Si O Si Si O O O O O O Si O O Si O O Si O O O O O Si O O O O Si O O Si Si O O Si O Si Si O O Si Si O O O O O O Si O O O O O O O Si O O Si O Si Si O O Si O O O Hf Hf O Hf Hf O Hf Hf O O O O O O Hf O O O O O O O O O Hf Hf O O O Hf Hf O O O Hf O O O O Hf O Hf O O Hf Hf O Hf Hf Hf Hf O O O O O Hf O Hf O O O O O Hf O O O Hf O O O O Gd O Gd O Gd O O Gd Ca Ca Gd O O O Gd", "tags": "1010111100011110001000011011000000011001111000111010100111000110000100011122122211121221221112212221211211121222212111221211212111222211212111221111111111111111111", "positions_angstrom": [[10.132, 4.949, 10.576], [3.743, 7.962, 6.095], [9.437, 6.06, 13.408], [6.683, 7.696, 7.99], [8.354, 5.023, 12.824], [1.285, 7.955, 9.374], [7.912, 9.57, 10.897], [2.719, 5.643, 9.186], [7.82, 4.75, 7.148], [2.595, 2.684, 7.425], [5.491, 1.182, 6.262], [2.545, 8.694, 14.141], [4.06, 4.964, 12.614], [6.816, 9.72, 9.7], [6.322, 0.86, 13.733], [7.615, 5.301, 8.667], [2.109, 6.927, 8.405], [10.08, 1.79, 8.261], [6.052, 6.747, 10.389], [6.416, 6.373, 8.875], [4.412, 10.348, 8.224], [3.906, 3.559, 7.744], [4.159, 0.345, 6.687], [7.266, 8.411, 11.951], [8.278, 0.335, 11.763], [9.396, 4.462, 6.985], [9.662, 2.27, 15.371], [5.074, 0.506, 11.007], [6.806, 7.455, 6.378], [1.114, 6.364, 7.273], [6.284, 1.548, 8.758], [2.072, 2.208, 8.861], [2.573, 7.153, 5.243], [4.028, 4.717, 8.865], [5.128, 5.672, 8.212], [0.065, 4.072, 9.29], [10.145, 7.922, 9.466], [6.64, 1.864, 7.193], [7.368, 5.939, 6.123], [0.842, 4.616, 11.653], [1.128, 3.003, 11.946], [6.045, 9.865, 20.026], [2.958, 10.203, 14.515], [9.496, 8.738, 6.45], [3.752, 9.564, 5.795], [1.523, 3.654, 6.751], [5.122, 1.032, 12.618], [0.532, 2.514, 9.298], [4.495, 3.994, 10.213], [0.493, 5.216, 5.055], [8.773, 4.484, 11.328], [6.892, 3.44, 6.915], [0.477, 2.45, 13.28], [9.544, 8.254, 8.012], [1.056, 6.641, 5.681], [9.903, 6.46, 10.105], [9.354, 8.928, 10.442], [0.377, 2.065, 10.829], [3.296, 7.754, 7.66], [2.926, 1.389, 6.534], [8.011, 1.134, 6.795], [3.724, 0.503, 13.292], [4.08, 3.651, 11.736], [10.473, 7.84, 5.498], [5.292, 7.533, 5.763], [9.605, 1.288, 6.767], [10.063, 10.273, 6.385], [5.56, 0.26, 9.447], [0.107, 3.94, 6.047], [7.954, 8.522, 5.908], [10.096, 2.412, 5.659], [6.134, 7.155, 11.952], [10.037, 4.498, 17.544], [7.632, 7.832, 18.936], [1.947, 4.519, 21.848], [8.667, 1.018, 23.23], [5.971, 4.61, 18.793], [4.665, 8.024, 21.655], [3.42, 1.02, 23.24], [6.081, 2.77, 22.13], [8.735, 10.294, 19.626], [0.188, 9.822, 16.387], [1.065, 2.643, 15.253], [9.918, 4.522, 21.644], [0.987, 2.866, 19.907], [9.917, 1.021, 21.648], [4.716, 2.773, 23.606], [3.376, 8.333, 19.097], [4.666, 1.024, 21.652], [0.834, 6.27, 22.13], [10.194, 0.798, 17.49], [6.62, 3.881, 16.849], [2.2, 6.173, 17.376], [9.915, 8.021, 21.645], [1.946, 8.022, 21.85], [5.307, 9.147, 17.615], [9.964, 2.773, 23.604], [7.524, 9.771, 23.654], [7.524, 6.266, 23.659], [7.089, 1.014, 19.467], [6.081, 9.77, 22.132], [5.781, 6.148, 20.092], [7.988, 4.952, 19.058], [2.274, 2.77, 23.666], [1.602, 7.55, 18.502], [10.523, 0.945, 19.481], [4.054, 10.208, 15.753], [2.275, 9.771, 23.665], [0.609, 9.508, 19.99], [3.419, 8.02, 23.242], [7.196, 1.02, 21.838], [4.666, 4.528, 21.654], [1.946, 1.02, 21.852], [2.042, 0.708, 18.82], [0.833, 2.77, 22.134], [4.316, 1.371, 18.046], [9.322, 8.406, 19.676], [1.791, 4.474, 14.887], [9.965, 9.766, 23.604], [8.67, 8.017, 23.231], [9.829, 4.443, 19.474], [7.523, 2.768, 23.653], [3.488, 9.997, 17.905], [5.601, 7.96, 19.278], [0.832, 9.769, 22.133], [3.148, 4.678, 16.429], [7.196, 4.52, 21.84], [5.71, 6.486, 17.616], [8.979, 2.418, 19.348], [1.98, 2.954, 17.076], [7.193, 8.018, 21.846], [3.419, 4.52, 23.241], [9.965, 6.268, 23.601], [8.669, 4.518, 23.229], [0.324, 6.422, 19.785], [1.95, 9.033, 17.023], [4.716, 6.271, 23.616], [7.336, 7.434, 15.34], [2.273, 6.271, 23.661], [2.816, 2.551, 18.8], [3.98, 4.148, 18.315], [7.143, 1.134, 17.52], [4.718, 9.773, 23.611], [6.079, 6.268, 22.138], [5.179, 2.665, 12.405], [6.19, 2.807, 19.883], [4.11, 6.059, 15.216], [2.702, 2.809, 11.779], [5.298, 7.826, 15.897], [1.671, 0.59, 15.127], [8.565, 2.858, 17.156], [9.557, 9.735, 14.773], [8.627, 1.578, 13.509], [4.266, 3.235, 15.453], [10.137, 8.236, 17.721], [5.434, 1.579, 16.172], [8.179, 6.407, 17.236], [5.715, 4.497, 14.351], [8.602, 8.043, 13.809], [6.953, 5.944, 12.715], [7.879, 3.721, 13.648], [4.852, 7.559, 12.788], [2.878, 6.549, 13.522]]}, "run_times": ["melt and quench of 2 cells with the learned potential PET-MAD, 64 runs (163 atoms): 2,271 to 5,568 s each on 4 vCPUs (AMD EPYC, Intel Xeon).", "r²SCAN relaxation in VASP, 127 runs (163 atoms): 936 to 10,244 s each on 16 vCPUs (AMD EPYC, Intel Xeon).", "HSE06 single point in VASP, 4 runs (163 atoms): 1,462 to 2,427 s each on 16 vCPUs (AMD EPYC, Intel Xeon)."]}